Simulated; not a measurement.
{"formula": "CsSbSiS4", "space_group": "P2_1/m", "property": "Mössbauer parameters", "of": {"nucleus": "121Sb"}, "method": {"name": "r²SCAN+rVV10", "program": "dft", "known_error": "In our tests its isomer shifts missed 16 measured ones by 0.5 mm/s on average, and its quadrupole couplings missed 83 measured ones of various elements, three of them Sb's, by 10% in the median."}, "notes": ["The parameters are for atoms at rest. Velocities are for the γ ray of 37.13 keV. The coupling is eQVzz, for the ground level's tabulated quadrupole moment Q of −543 mb (Stone, IAEA, INDC(NDS)-0833, 2021).", "The isomer shift is against InSb, from the density at the nucleus by a straight line that is fitted to the measured shifts of 16 sites. In our tests that line put InSb itself at +0.47 mm/s, and not at zero. How well it ranks similar crystals hasn't been tested.", "Spin–orbit coupling is left out, which can move the gradients at and beside Sb. In our tests it moved some heavy elements' by next to nothing, and Bi's in Bi₂Se₃ by over half.", "The remaining notes are on the crystal's structure and ground state.", "The gap in r²SCAN+rVV10 is typically 20 to 30% too narrow, by our tests."], "values": {"sites": {"Sb": {"isomer_shift_mm_per_s": -6.88, "quadrupole_coupling_mm_per_s": 6.91, "Vzz_1e21_V_per_m2": -15.8, "asymmetry": 0.41, "Vzz_axis": "at 49° to its shortest bond (to S)"}}}, "structure": {"cell": {"a": 6.485, "b": 6.709, "c": 9.531, "beta": 110.78}, "sites": [["Cs", "2e", 0.2139, 0.25, 0.4416], ["Sb", "2e", 0.2766, 0.25, 1.0064], ["Si", "2e", 0.7249, 0.25, 0.8273], ["S", "2e", 0.9051, 0.25, 0.6879], ["S", "2e", 0.9261, 0.25, 0.0623], ["S", "4f", 0.4924, 0.4976, 0.2096]], "relaxed_in": "r²SCAN+rVV10", "starting_structure": "a calculated one from the Alexandria database"}, "ground_state": {"method": "r²SCAN+rVV10", "program": "dft", "energy_above_hull_meV_per_atom": 22, "magnetic_order": "none"}, "notes_on_the_results": {"notes": ["By Löwdin's projections, Sb's valence shell holds 1.89 s and 2.26 p electrons, of which the p orbital along the axis of Vzz holds 0.86 electrons, and the two across it 0.70 each on average. These counts move charge from anions to cations, so they compare only between sites with like neighbours, and to about 0.03 electron. In our tests an imbalance of under 0.2 electron followed the gradient poorly. In a few test crystals an s electron was worth about −19 mm/s of shift, and a p electron +1.", "The remaining notes are on the crystal's structure and ground state.", "The crystal lies 22 meV per atom above another structure of this formula, one from our own calculations in space group P2_1."]}, "run_times": {"this_property": ["r²SCAN+rVV10 single point with electric field gradients (14 atoms, 96 k-points): 12 s on 16 vCPUs (Intel Xeon).", "r²SCAN+rVV10 single point (14 atoms, 96 k-points): 16 s on 16 vCPUs (Intel Xeon).", "Together these used 7.5 vCPU-minutes."]}}